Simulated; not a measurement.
{"formula": "TaNb14Sn", "space_group": "P4/mmm", "property": "Bader charges", "method": {"name": "r²SCAN, with Bader's analysis of the density", "program": "our DFT code", "known_error": "In our tests on over 100 crystals, our DFT code's and VASP's mean charges of an element differed by 0.01 e in the median, and by about 0.3 e at most, in perchlorates, where our DFT code's match a calculation with all the electrons."}, "notes": ["Sites are numbered by element in the order of the structure's list, and are given only where an element's atoms differ by 0.05 e or more.", "A Bader charge is not an oxidation state: in a salt it's usually smaller, and in an alloy it also counts how the atoms share the space.", "Our own script averages the atoms' charges, and gives any maximum of the density on a bond between two like atoms of a non-metal or metalloid to those atoms.", "Electrons between the atoms, as in an electride, count as an atom's unless the density has a maximum there.", "The values leave out spin–orbit coupling."], "values": {"mean_charges_e": {"Ta": -0.1, "Nb": 0.08, "Sn": -0.97}, "charges_of_unlike_sites_e": {"Nb1": -0.09, "Nb2": 0.05, "Nb3": 0.08, "Nb4": 0.11, "Nb5": 0.09}, "mean_basin_volumes_Å3": {"Ta": 19.0, "Nb": 17.9, "Sn": 23.3}}, "structure": {"cell": {"a": 6.633, "c": 6.644}, "sites": [["Ta", "1a", 0, 0, 0], ["Nb", "1b", 0, 0, 0.5], ["Nb", "1d", 0.5, 0.5, 0.5], ["Nb", "2e", 0, 0.5, 0.5], ["Nb", "2f", 0, 0.5, 0], ["Nb", "8r", 0.2448, 0.2448, 0.2561], ["Sn", "1c", 0.5, 0.5, 0]], "relaxed_in": "r²SCAN", "starting_structure": "a calculated one from the Alexandria database"}, "ground_state": {"method": "r²SCAN", "program": "our DFT code", "energy_above_hull_meV_per_atom": 35, "magnetic_order": "none"}, "run_times": {"this_property": ["Our DFT code, r²SCAN single point with Bader charges (16 atoms, 686 k-points): 35 s on 16 vCPUs (Intel Xeon)."]}}